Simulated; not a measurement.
{"material": "amorphous La₇₀Ta₃₀ oxide", "nominal_atomic_percent": {"La": 25.0, "O": 64.29, "Ta": 10.71}, "how_its_cells_were_made": "The learned potential PET-MAD-S 1.6 cooled 6 melts of about 101 atoms (starting temperature 4300 to 4500 K) at 95 to 99 K/ps, with its pressure corrected to DFT's, to 45% of their starting temperature, and then to 300 K in a few ps. VASP, in r²SCAN+rVV10 without spin, then relaxed each glass's atoms and volume at 0 K. Springs kept the hot anions from pairing. So fast a quench leaves more disorder than a real glass has, and the composition may really crystallise or unmix.", "cell": "Number 6 of 6. One cell's values scatter about the glass's.", "atoms_in_the_cell": {"La": 25, "O": 65, "Ta": 11}, "structure": {"method": "A learned potential's quench, last relaxed in r²SCAN+rVV10 by our DFT code.", "cubic_cell_side_angstrom": 11.493, "positions_angstrom": {"La": [[5.82, 1.37, 10.03], [2.73, 9.93, 3.73], [0.02, 9.76, 6.09], [7.55, 9.88, 8.69], [3.31, 0.28, 6.95], [3.87, 3.86, 8.83], [2.42, 7.23, 7.81], [7.28, 11.21, 4.73], [9.88, 4.72, 6.21], [0.05, 9.64, 10.14], [3.83, 5.86, 4.33], [8.47, 4.31, 9.61], [10.5, 10.35, 2.66], [5.43, 7.99, 2.14], [4.42, 2.01, 3.89], [6.11, 5.93, 7.17], [0.19, 6.8, 3.44], [10.26, 1.2, 7.31], [0.84, 1.85, 3.78], [9.34, 0.69, 11.24], [6.37, 3.83, 1.14], [0.51, 4.99, 10.16], [8.54, 7.96, 4.94], [2.86, 0.08, 0.64], [9.05, 7.63, 0.66]], "O": [[6.72, 5.47, 10.74], [1.01, 0.15, 8.09], [9.91, 4.78, 0.21], [4.14, 7.28, 0.12], [10.42, 5.59, 8.52], [4.41, 6.1, 9.12], [2.01, 9.33, 0.22], [7.02, 11.09, 11.0], [2.59, 3.54, 4.52], [4.37, 7.32, 6.56], [11.27, 2.53, 9.2], [4.4, 8.3, 4.24], [6.4, 7.79, 8.88], [1.68, 7.09, 10.13], [9.21, 9.07, 7.23], [7.78, 2.6, 10.99], [2.61, 9.51, 6.22], [1.28, 11.33, 2.4], [9.13, 5.65, 4.22], [0.23, 3.29, 5.96], [4.14, 4.69, 2.01], [11.27, 0.43, 5.29], [5.47, 1.84, 6.08], [0.59, 9.01, 4.02], [8.9, 3.11, 7.74], [2.63, 2.3, 1.83], [6.75, 9.12, 6.09], [10.62, 7.16, 5.98], [3.38, 1.04, 9.57], [1.77, 5.01, 8.08], [9.51, 7.99, 9.75], [9.32, 10.09, 4.65], [6.73, 8.11, 0.08], [4.81, 10.78, 5.07], [9.72, 11.13, 9.16], [4.56, 3.54, 11.12], [4.6, 10.24, 1.68], [4.83, 10.08, 7.78], [2.65, 0.73, 4.72], [7.07, 5.95, 2.2], [6.22, 0.84, 3.03], [10.63, 2.02, 1.49], [8.37, 3.58, 2.63], [6.96, 9.64, 2.67], [0.25, 8.35, 8.11], [9.74, 8.01, 2.79], [2.04, 3.17, 10.51], [11.3, 4.31, 2.98], [6.38, 6.42, 4.75], [0.18, 7.29, 0.93], [1.74, 5.9, 5.51], [8.37, 1.51, 5.74], [8.38, 6.45, 7.27], [3.96, 4.59, 6.49], [7.42, 4.13, 5.78], [10.06, 9.82, 0.39], [5.24, 1.14, 0.74], [1.89, 5.27, 0.63], [0.83, 0.43, 10.81], [5.88, 3.83, 3.6], [2.33, 2.52, 7.56], [7.15, 0.83, 8.08], [8.35, 0.16, 1.76], [2.53, 7.32, 2.46], [6.3, 3.54, 8.37]], "Ta": [[5.66, 6.99, 10.41], [4.86, 9.15, 6.1], [7.09, 2.41, 6.87], [1.97, 4.07, 6.27], [10.04, 3.72, 1.8], [1.39, 1.53, 9.39], [9.97, 7.45, 7.96], [6.47, 11.19, 1.5], [3.05, 3.8, 0.79], [7.33, 5.0, 3.92], [2.05, 7.46, 0.54]]}}, "density": {"method": "The volume that VASP's r²SCAN+rVV10 gave after the learned potential's quench.", "known_error": "It was 4% from the measured density (root mean square) in 45 oxide glasses and dense films.", "g_per_cm3": 7.11}, "thermal_conductivity": {"method": "Calculated by the harmonic theory of Allen and Feldman, in r²SCAN+rVV10 without spin, by our plane-wave PAW DFT code. That relaxed the cell's atoms again at its volume, to 0.003 eV/Å, and found its force constants by perturbation theory, at 500 eV and Γ. They were interpolated to 4×4×4 wavevectors, with the long-ranged forces of the Born charges. A mode's diffusivity sums its couplings to the others by the heat flux, and we gave that sum's delta function a Gaussian's standard deviation of 0.88 meV, which is four spacings of the lower half of the modes. The modes have Bose–Einstein statistics, and the structure is frozen at every temperature. Anharmonicity, the long free paths of sound waves, any electrons' heat and a film's interfaces are left out.", "known_error": "It usually reads low, and it failed its check on films. For about 55 bulk oxide glasses at room temperature, it gave a median 0.8 of the measured value, and 0.65 to 1.1 for eight in ten. About a quarter of those were measured as diffusivities, which we multiplied by our own heat capacities. For 19 oxide and nitride films the median was 0.8 too, but that range was 0.5 to 1.6, and it predicted the changes between one laboratory's films no better than assuming none. In–Zn and In–Ga–Zn oxides read 0.45 to 0.75, and no oxide of Hf or Zr could be checked. Other temperatures are nearly unchecked, and the cold values can be much lower still, as Si₃N₄'s was at 100 K.", "at_300_k_w_per_m_k": 0.727, "along_x_y_and_z_at_300_k_w_per_m_k": [0.709, 0.735, 0.738], "by_temperature_w_per_m_k": {"100 K": 0.4, "150 K": 0.531, "200 K": 0.622, "250 K": 0.684, "300 K": 0.727, "400 K": 0.779, "500 K": 0.807, "600 K": 0.824}}, "dielectric_response": {"method": "Perturbation theory in r²SCAN+rVV10 by our DFT code, on a shifted 2×2×2 mesh, with the ions' part from the harmonic modes at Γ. One soft mode can dominate that part in a cell.", "known_error": "These weren't themselves checked against measurements. In 356 oxide cells both constants were a median 2% above those of a method in VASP, whose static constant erred by about 25% against measured oxides. That one was 1.6 to 1.8 times too high for five of nine films with much La or Zr, and only 0.4 to 0.6 of the four highest measured constants, those of Nb₂O₅, SrTa₂O₆, LaLuO₃ and a bismuth borate.", "electronic_dielectric_constant": 4.37, "static_dielectric_constant": 28.2, "mean_born_charges_e": {"La": 4.22, "O": -2.58, "Ta": 5.67}}, "run_times": ["r²SCAN+rVV10 relaxation, perturbation theory with a field and Allen–Feldman sums in our DFT code (101 atoms): 860 s on 16 vCPUs (AMD EPYC)."]}